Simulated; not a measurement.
{"formula": "SrCO3", "space_group": "C2/m", "property": "band gap", "method": {"name": "HSE06, without phonons or spin–orbit coupling, but for the values that name the coupling", "program": "dft"}, "notes": ["Coordinates of k are in the reciprocal axes of the conventional cell."], "structure": {"cell": {"a": 6.947, "b": 5.112, "c": 8.234, "beta": 112.91}, "sites": [["Sr", "2a", 0, 0, 0], ["Sr", "2c", 0, 0, 0.5], ["C", "4i", 0.4582, 0, 0.2685], ["O", "4i", 0.3771, 0, 0.591], ["O", "8j", 0.1289, 0.282, 0.802]], "relaxed_in": "r²SCAN", "starting_structure": "a calculated one from the Materials Project"}, "values": {"band_gap_eV": 6.2, "gap_type": "indirect", "valence_top_at": "zone-boundary point k = (1, 0, 0)", "conduction_bottom_at": "Γ", "least_direct_gap_eV": 6.27, "least_direct_gap_at": "Γ", "band_gap_with_spin_orbit_eV": 6.2}, "ground_state": {"method": "r²SCAN", "program": "dft", "energy_above_hull_meV_per_atom": 46, "band_gap_eV": 4.95, "magnetic_order": "none"}, "notes_on_the_results": {"notes": ["Spin–orbit coupling doesn't change the gap in r²SCAN on this structure, and so is taken not to change HSE06's.", "The remaining notes are on the crystal's structure and ground state.", "The crystal lies 46 meV per atom above another structure of this formula, a measured one (COD 9008198) in space group Pnma."], "on_the_method": {"known_error": "In our tests on 19 crystals other than halides to which it gave over 6 eV, HSE06 missed the measured gap, mostly an edge of absorption, by 0.65 eV on average, and was usually too narrow."}}, "run_times": {"this_property": ["HSE06 single point with band energies (10 atoms, 48 k-points, bands at 4 k-points): 7 s on 16 vCPUs (Intel Xeon).", "r²SCAN+SOC single point with band energies (10 atoms, 72 k-points, with a search for the band edges over many further k-points): 5 s on 16 vCPUs (AMD EPYC).", "Together these used 3.2 vCPU-minutes.", "Of these, the runs added for a study of the band edges with spin–orbit coupling (methods run: r²SCAN+SOC) used 80 vCPU-seconds.", "A calculation may also rest on runs that weren't added for it."]}}